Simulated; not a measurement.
{"formula": "SrFeIO6", "space_group": "P312", "property": "magnetocrystalline anisotropy and orbital moments", "method": {"name": "r²SCAN with spin–orbit coupling, in the projected form, by second variation", "program": "dft", "known_error": "On insulators with first-row d³ or high-spin d⁵ ions in our tests, it missed the measured anisotropy by up to 0.35 meV per magnetic atom. On eight of those in the DFT code, second variation missed by up to 0.13 meV, which was half of that crystal's measured value, and gave the wrong sign for one with a tiny anisotropy. r²SCAN has no unique form for spins that can tilt. On 60 random magnets with small cells, in the DFT code but with older PAW data and coarser k-meshes, the spin–orbit part in its multicollinear form, which we trust less, differed from the projected form's by a median of 21%, and had the other sign for 6. In the projected form, second variation came within 10% of self-consistent runs for 56 of the 58 of those that had both."}, "notes": ["These values belong to the calculated collinear order, which may well not be the real one, and another order would have others.", "The anisotropy is for 0 K, and includes the dipolar energy. We haven't tested the orbital moments against measurements.", "The remaining notes are on the crystal's structure and ground state.", "A non-collinear magnetic order, of which none was calculated, may be lower.", "r²SCAN can choose the wrong magnetic order, or give one to a crystal that really has none."], "caution": "The crystal's structure or ground state is in some doubt; see the notes after the results.", "structure": {"cell": {"a": 5.202, "c": 5.35}, "sites": [["Sr", "1a", 0, 0, 0], ["Fe", "1d", "1/3", "2/3", 0.5], ["I", "1f", "2/3", "1/3", 0.5], ["O", "6l", 0.3876, 0.0199, 0.7007]], "relaxed_in": "r²SCAN", "starting_structure": "a calculated one, made by putting other elements into a structure from the Materials Project or the Crystallography Open Database and relaxing it with the learned potential PET-OMat"}, "values": {"anisotropy_constant_MJ_per_m3": 0.058, "anisotropy_energy_meV_per_magnetic_atom": 0.045, "easy_axis": "[−0.02 0 1]", "hard_axis": "[120]", "direction_is_clear_of_the_known_error": false, "orbital_moments_μB": {"spins along [−0.02 0 1]": {"Fe": 0.016}, "spins along [1 0 0.02]": {"Fe": 0.015}}}, "ground_state": {"method": "r²SCAN", "program": "dft", "energy_above_hull_meV_per_atom": 0, "magnetic_order": "antiferromagnetic"}, "notes_on_the_results": {"notes": ["In the calculated order, spins are opposed in 2/3 of the Fe–Fe pairs at 5.20 Å and in all at 5.35 Å. The real crystal's pattern can be another.", "Spin–orbit coupling is added to the collinear state by second variation. In r²SCAN the spin moments within atomic spheres are Fe ±3.93, O ±0.10 μB. Without spin–orbit coupling, and on a rough k-mesh, the gap is about 1.6 eV.", "The easiest direction comes out as [−0.02 0 1]. Spins along [1 0 0.02] cost 0.045 meV per magnetic atom more, and along [120], the hardest, 0.083. The barrier between the first two is K = 0.058 MJ/m³. K is less than semilocal functionals usually miss by in an insulator, so which direction is easier isn't settled. The order has less symmetry than the crystal, and this is for the domain whose spins are reversed by the shortest step along [110] and kept by that along a.", "In meV per magnetic atom, the energy along [1 0 0.02] less that along [−0.02 0 1] is made of +0.074 from spin–orbit coupling in second variation and −0.029 from the dipolar fields between the atoms (without a sample's shape). Half the change in each element's spin–orbit energy is Sr −0.001, Fe +0.041, I +0.014, O +0.018. That splits what two elements cause together equally between them, and would add up to the first part if second order were exact.", "Orbital moments are means over a site's atoms, projected on orthogonalised (Löwdin) atomic orbitals, in second variation, and positive where parallel to the atom's spin.", "The dipolar part is summed over the spin density of the run without spin–orbit coupling. It leaves out each atom's field on itself, taking an atom to be all the points that lie nearest to it. With touching spheres as the atoms, it would be −0.023 meV per magnetic atom, in place of −0.029.", "In its projected form, r²SCAN sees the spin density only along the direction that is being tested, so a tilt of the spins away from that direction has no exchange field.", "The finest k-mesh has 288 points, with a smearing of 0.05 eV. The directions are compared by their free energies at that smearing. The PAW data and the cutoff, of 594 eV, are the defaults of the DFT code.", "The remaining notes are on the crystal's structure and ground state.", "Without a U, the gap in r²SCAN of a compound with moments on an open d shell can be several times too narrow."]}, "run_times": {"this_property": ["r²SCAN single point (18 atoms, 36 k-points, spin-polarised): 31 s on 4 vCPUs (Intel Xeon).", "NumPy and SciPy, dipolar sum over the spin density: 17 s on 4 vCPUs (Intel Xeon).", "r²SCAN single point with force-theorem magnetic anisotropy, continued from the converged state (18 atoms, 36 k-points, 288-point k-mesh for the non-self-consistent bands, spin-polarised): 5.4 min on 4 vCPUs (Intel Xeon).", "Together these used 25 vCPU-minutes."]}}